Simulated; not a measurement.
{"formula": "LaSnSbO6", "space_group": "P312", "property": "effective masses", "method": {"name": "r²SCAN without spin–orbit coupling or phonons, as the bare bands' conductivity masses, averaged over each edge's carriers at 300 K", "program": "The DFT code and BoltzTraP2 26.3.1", "known_error": "We have no test on bands as narrow as its holes', whose masses depend strongly on the functional, and whose real carriers often hop as small polarons, while in our tests the electrons' masses of 12 semiconductors were 8% off HSE06's."}, "notes": ["A carrier's mass is the harmonic mean over directions.", "The distance to the next band is the least at one k-point, among the states within 0.1 eV of the edge.", "Coordinates of k are in the reciprocal axes of the conventional cell.", "The remaining notes are on the crystal's structure and ground state.", "The gap in r²SCAN is typically 20 to 30% too narrow, by our tests."], "caution": "Some of these results are doubtful; see the notes after them.", "values": {"electron_mass_mₑ": 0.48, "electron_masses_by_direction_mₑ": {"in the ab plane": 0.44, "along c": 0.56}, "electron_density_of_states_mass_mₑ": 0.47, "effective_density_of_conduction_states_at_300_K_per_cm3": 8e+18, "conduction_bottom_at": "Γ", "distance_to_the_next_conduction_band_eV": 1.44, "hole_mass_mₑ": 4.3, "hole_masses_by_direction_mₑ": {"in the ab plane": 5.0, "along c": 3.3}, "hole_density_of_states_mass_mₑ": 15, "effective_density_of_valence_states_at_300_K_per_cm3": 1.5e+21, "valence_top_at": "near k = (0.34, 0.31, 0.23)", "distance_to_the_next_valence_band_eV": 0.04}, "structure": {"cell": {"a": 5.343, "c": 5.206}, "sites": [["La", "1a", 0, 0, 0], ["Sn", "1d", "1/3", "2/3", 0.5], ["Sb", "1f", "2/3", "1/3", 0.5], ["O", "6l", 0.3731, 0.0105, 0.2858]], "relaxed_in": "r²SCAN", "starting_structure": "a calculated one, made by putting other elements into a structure from the Materials Project or the Crystallography Open Database and relaxing it with the learned potential PET-OMat"}, "ground_state": {"method": "r²SCAN", "program": "dft", "energy_above_hull_meV_per_atom": 0, "magnetic_order": "none"}, "notes_on_the_results": {"notes": ["HSE06 puts the valence top near k = (0.25, 0, 0), so the holes' masses may differ from these."]}, "run_times": {"this_property": ["r²SCAN single point with band energies, 3 runs (9 atoms, 81 k-points): from 6 s (bands at 1 k-point) to 14 s (bands at 65 k-points) on 4 vCPUs (AMD EPYC), summing to 31 s.", "r²SCAN single point with band energies, 3 runs (9 atoms, 81 k-points): from 9 s to 12 s (both of those: bands at 320 k-points) on 16 vCPUs (AMD EPYC), summing to 33 s.", "BoltzTraP2, band interpolation and Boltzmann transport (9 atoms, 5 bands, 353 irreducible k-points): 7 s on 4 vCPUs (AMD EPYC).", "Together these used 11 vCPU-minutes."]}}